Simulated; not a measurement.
{"formula": "MnGe2O6", "space_group": "C2/c", "property": "relaxed structure and formation energy", "method": {"name": "r²SCAN+U (U = 1.7 eV on Mn)", "program": "dft", "known_error": "On oxides and halides with a U in our tests, it missed measured formation enthalpies by 0.03 eV per atom and volumes by 1% on average. Its competing phases and elements may have used any of our builds. Put on one zero, their energies agreed within 0.13 meV per atom in nine of ten, but about one magnetic run in fifty ended in another state."}, "notes": ["A learned potential took the relaxation's first steps, and DFT finished it. No distortion of lower symmetry was looked for, except any that an order of spins or orbitals brings, so the crystal may be unstable against one.", "The hull is built from a list of measured and predicted phases of these elements, in the same method. Most of those were relaxed by a learned potential and then loosely by DFT, which in a few left the potential's cell as it was.", "The energies of the metals with a U, and of O₂, F₂ and Cl₂, each have a shift that is fitted to measured formation enthalpies.", "A label such as O1 counts that element's sites, in the structure's order.", "The formation energy is relative to Mn's fitted energy, diamond Ge and O₂'s fitted energy.", "The relaxed crystal is itself among the listed phases, one from the Materials Project.", "Its gap is called direct or indirect in the zone of the magnetic cell, which is twice as large as the crystal's primitive cell and folds its bands.", "In our tests on oxides, the gap in r²SCAN with a U missed measured ones by 0.5 eV on average, and was about as often too wide as too narrow.", "r²SCAN+U can choose the wrong magnetic order, or give one to a crystal that really has none."], "caution": "Some of these results are doubtful; see the notes after them.", "values": {"formation_energy_eV_per_atom": -1.768, "energy_above_hull_meV_per_atom": 122, "band_gap_eV": 2.06, "gap_is_direct": false, "least_direct_gap_eV": 2.08, "density_g_per_cm3": 4.58, "volume_Å3_per_atom": 11.94, "magnetic_order": "antiferromagnetic", "kind_of_order_is_decided_in_this_method": true, "net_moment_μB_per_formula_unit": 0.0, "dimensions_of_bonding": 3, "is_polar": false, "nearest_neighbours_Å": {"Ge–O": 1.73, "Mn–O": 1.82}, "neighbours": {"Mn": "6 O (2 at 1.82, 2 at 1.95 and 2 at 1.99 Å) [MnO₆ octahedron, angles 76 to 106°]", "Ge": "4 O (2 at 1.73, 1 at 1.74 and 1 at 1.79 Å) [GeO₄ tetrahedron, angles 105 to 115°]", "O1": "1 Ge at 1.79 Å and 2 Mn at 1.95 and 1.99 Å", "O2": "2 Ge at 1.73 Å (133° apart)", "O3": "1 Ge at 1.74 Å and 1 Mn at 1.82 Å (Ge–O–Mn 144°)"}, "shortest_distances_of_other_pairs_Å": {"Mn–Mn": 3.11, "Ge–Ge": 3.17, "Mn–Ge": 3.18}, "lowest_mixture_of_other_formulas": [{"formula": "MnGeO4", "space_group": "Cmmm", "share_of_atoms": 0.667, "formation_energy_eV_per_atom": -1.877, "structure_is_by_analogy": true}, {"formula": "GeO2", "space_group": "P4_2/mnm", "share_of_atoms": 0.333, "formation_energy_eV_per_atom": -1.917, "structure_is_from": "the Materials Project"}], "energy_above_that_mixture_meV_per_atom": 122}, "structure": {"cell": {"a": 9.773, "b": 8.612, "c": 5.468, "beta": 110.9}, "sites": [["Mn", "4e", 0, 0.0864, 0.25], ["Ge", "8f", 0.2022, 0.4066, 0.2599], ["O", "8f", 0.1022, 0.0793, 0.6276], ["O", "8f", 0.1331, 0.4743, 0.9418], ["O", "8f", 0.1465, 0.2139, 0.2416]], "relaxed_in": "r²SCAN+U (U = 1.7 eV on Mn)", "before_relaxation": {"source": "a calculated one from the Alexandria database", "space_group": "C2/c", "cell": {"a": 9.972, "b": 8.716, "c": 5.535, "beta": 110.81}, "sites": [["Mn", "4e", 0, 0.0873, 0.25], ["Ge", "8f", 0.2038, 0.4076, 0.2639], ["O", "8f", 0.1017, 0.0804, 0.6302], ["O", "8f", 0.1346, 0.4714, 0.9429], ["O", "8f", 0.1497, 0.2145, 0.2488]]}}, "notes_on_the_results": {"notes": ["Through its 6 O, Mn shares edges with 2 Mn, and corners with 6 Ge. Through its 4 O, Ge shares corners with 3 Mn and 2 Ge (Ge–O–Ge 133°).", "Another structure of this formula, one from Alexandria in space group P4_2/mnm, lies 122 meV per atom below the crystal. That structure has a formation energy of −1.890 eV per atom and 9.3 Å³ per atom, and is listed with 18 atoms in its primitive cell. On its own mesh of k-points, that structure's gap is 1.4 eV in r²SCAN+U (a full calculation may find another magnetic order, and a gap that differs by about 1 eV).", "In rougher runs, whose k-points may differ, another magnetic order lies only 1.2 meV per Mn above the one that is given, and has a gap in r²SCAN+U that is about 0.3 eV narrower.", "Occupations of the d shells' natural orbitals, out of 1 for each spin, with U = 1.7 eV on Mn: Mn, majority 0.99 × 3, 0.47, 0.46 and minority 0.31, 0.30, 0.14, 0.13 × 2."]}, "run_times": {"relaxation_and_ground_state": ["The learned potential PET-OMat, first guess at the structure, which DFT may not use (18 atoms): 13 s on 4 vCPUs (AMD EPYC).", "r²SCAN+U single point, 7 runs (18 atoms): from 11 s (48 k-points, light settings) to 18 s (48 k-points, spin-polarised, light settings) on 4 vCPUs (AMD EPYC), summing to 1.8 min.", "r²SCAN+U single point, 11 runs (spin-polarised): from 7 s (36 atoms, 24 k-points, light settings) to 21 s (36 atoms, 112 k-points) on 16 vCPUs (AMD EPYC), summing to 2.1 min.", "r²SCAN+U relaxation, 2 runs (spin-polarised): 20 s (18 atoms, 45 k-points, 8 steps) and 24 s (36 atoms, 24 k-points, 5 steps) on 16 vCPUs.", "r²SCAN+U single point with band energies, 2 runs (36 atoms, 112 k-points, spin-polarised): 51 s (bands at 30 k-points) and 56 s (bands at 67 k-points) on 16 vCPUs (AMD EPYC).", "Together these used 82 vCPU-minutes."]}}